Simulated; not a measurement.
{"formula": "Cs2NpBr2Cl4", "space_group": "I4/mmm", "property": "relaxed structure and formation energy", "method": {"name": "r²SCAN+U (U = 1 eV on Np)", "program": "dft", "known_error": "On 18 oxides and halides of Np and Pu in our tests, each left out of the fit of its elements' energies, it missed measured formation enthalpies by 0.04 eV per atom on average, but, partly against estimated enthalpies, it put some halides 0.05 to 0.27 too low."}, "notes": ["A learned potential took the relaxation's first steps, and DFT finished it. No distortion of lower symmetry was looked for, except any that an order of spins or orbitals brings, so the crystal may be unstable against one.", "The values with spin–orbit coupling rest on a further run, with no atom moved and the spins started along c. All the others leave it out.", "The hull is built from a list of measured and predicted phases of these elements, in the same method. Most of those were relaxed by a learned potential and then loosely by DFT, which in a few left the potential's cell as it was.", "The energies of the metals with a U, and of O₂, F₂ and Cl₂, each have a shift that is fitted to measured formation enthalpies.", "In our tests on halides, partly against estimated enthalpies, the method favoured trivalent Np too much, by up to 0.25 eV per atom, which bears on the energy above the hull.", "The formation energy is relative to bcc Cs, Np's fitted energy, solid Br₂ and Cl₂'s fitted energy.", "Our list of phases has no other structure of this formula, so none was compared.", "The moments on neptunium are the spins alone, without the orbital moment, which opposes the spin and is usually as large or larger. The real moments on neptunium, and their order, may be quite different, or they may vanish.", "Neptunium has no stable isotope, so this crystal is radioactive.", "Its gap is called direct or indirect in the zone of the magnetic cell, which is twice as large as the crystal's primitive cell and folds its bands.", "The formation energy isn't corrected for spin–orbit coupling.", "In our tests on NpO₂ and PuO₂, the gap in r²SCAN+U was 0.9 to 1.4 eV too narrow (against the measured gaps in McCleskey et al., J. Appl. Phys. 113, 013515, 2013).", "With spin–orbit coupling a gap in r²SCAN+U is usually too narrow, so it needn't be nearer the real one than the gap without.", "r²SCAN+U can choose the wrong magnetic order, or give one to a crystal that really has none."], "caution": "Some of these results are doubtful; see the notes after them.", "values": {"formation_energy_eV_per_atom": -2.166, "energy_above_hull_meV_per_atom": 4, "band_gap_eV": 2.47, "gap_is_direct": false, "least_direct_gap_eV": 2.48, "density_g_per_cm3": 4.14, "volume_Å3_per_atom": 35.83, "magnetic_order": "antiferromagnetic", "kind_of_order_is_decided_in_this_method": false, "net_moment_μB_per_formula_unit": 0.0, "band_gap_with_spin_orbit_eV": 2.26, "dimensions_of_bonding": 3, "is_polar": false, "nearest_neighbours_Å": {"Np–Cl": 2.61, "Np–Br": 2.78, "Cs–Cl": 3.85}, "neighbours": {"Cs": "8 Cl at 3.85 Å and 4 Br at 3.86 Å [CsCl₈Br₄ cuboctahedron]", "Np": "4 Cl at 2.61 Å and 2 Br at 2.78 Å [NpCl₄Br₂ octahedron]", "Br": "1 Np at 2.78 Å and 4 Cs at 3.86 Å", "Cl": "1 Np at 2.61 Å and 4 Cs at 3.85 Å"}, "lowest_mixture_of_other_formulas": [{"formula": "Cs2NpCl6", "space_group": "P-3m1", "share_of_atoms": 0.667, "formation_energy_eV_per_atom": -2.292, "structure_is_by_analogy": true}, {"formula": "Cs2NpBr6", "space_group": "I4/mmm", "share_of_atoms": 0.333, "formation_energy_eV_per_atom": -1.923, "structure_is_from": "the Materials Project"}], "energy_above_that_mixture_meV_per_atom": 4}, "structure": {"cell": {"a": 7.714, "c": 10.836}, "sites": [["Cs", "4d", 0, 0.5, 0.25], ["Np", "2a", 0, 0, 0], ["Br", "4e", 0, 0, 0.2561], ["Cl", "8h", 0.239, 0.239, 0]], "relaxed_in": "r²SCAN+U (U = 1 eV on Np)", "before_relaxation": {"source": "a calculated one from the Alexandria database", "space_group": "I4/mmm", "cell": {"a": 7.878, "c": 11.103}, "sites": [["Cs", "4d", 0, 0.5, 0.25], ["Np", "2a", 0, 0, 0], ["Br", "4e", 0, 0, 0.251], ["Cl", "8h", 0.234, 0.234, 0]]}}, "notes_on_the_results": {"notes": ["The magnetic order is undecided, since the lowest states are too close to rank with confidence. The spins lie 7.7 Å or more apart and hardly couple, so they would be paramagnetic at all but the lowest temperatures.", "The gap depends on the order: in r²SCAN+U and on the same k-points, another state, with a net moment of 3.0 μB per formula unit, has a gap that is 0.14 eV narrower.", "Occupations of the f shells' natural orbitals, out of 1 for each spin, with U = 1 eV on Np: Np, majority 1.00 × 3, 0.16, 0.15 × 2, 0.00 and minority 0.10 × 3, 0.03 × 3, 0.00. These 5f orbitals are found without spin–orbit coupling, which would mix them, so the real states are combinations of them.", "The electrons with a U may settle in several states, and this is the lowest that a search found in this cell."]}, "run_times": {"relaxation_and_ground_state": ["The learned potential PET-OMat, first guess at the structure, which DFT may not use (9 atoms): 13 s on 4 vCPUs (AMD EPYC).", "r²SCAN+U single point, 9 runs: from 14 s (9 atoms, 3×3×3 k-mesh, light settings) to 69 s (18 atoms, 16 k-points, spin-polarised, light settings) on 4 vCPUs (Intel Xeon), summing to 5.7 min.", "r²SCAN+U search for the lowest filling of the orbitals, 2 runs (spin-polarised, light settings): 32 s (18 atoms, 4 k-points) and 58 s (9 atoms, 2×2×2 k-mesh) on 4 vCPUs (Intel Xeon).", "r²SCAN+U relaxation (9 atoms, 3×3×3 k-mesh, spin-polarised, 8 steps): 2.7 min on 4 vCPUs (Intel Xeon).", "r²SCAN+U relaxation, 3 runs (spin-polarised, 2 steps): from 23 s (9 atoms, 5×5×5 k-mesh) to 39 s (9 atoms, 128 k-points) on 16 vCPUs (Intel Xeon), summing to 91 s.", "r²SCAN+U single point with band energies, 3 runs (18 atoms, spin-polarised): from 27 s (18 k-points, bands at 9 k-points) to 48 s (64 k-points, bands at 29 k-points) on 16 vCPUs (Intel Xeon), summing to 1.9 min.", "r²SCAN+U+SOC single point with band energies, 2 runs (18 atoms, 18 k-points): 2.4 min (bands at 9 k-points) and 7.5 min (with a search for the band edges over many further k-points) on 16 vCPUs (Intel Xeon).", "Together these used 4.2 vCPU-hours."]}}